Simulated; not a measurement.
{"material": "amorphous SiO₂/largely crystalline HfO₂ with an oxide layer of 75% Dy and 25% Ti", "family": "dipole layers between amorphous silica and largely crystalline hafnia", "design": {"dopant": "Dy", "codopant": "Ti", "share": 25}, "added_cations_1e14_per_cm2": {"Dy": 5.44, "Ti": 1.81}, "method": "Learned potentials made this structure. NEP89 quenched the two films, and PET-MAD relaxed them, and then, with every mass set to 25 u, melted the middle of the stack at 5000 K, held it at 3200 K for 4.5 ps, cooled it to 1400 K in 9 ps and then to 100 K, and relaxed it. r²SCAN in our DFT code at 500 eV (PAW, Γ point, dipole correction) then relaxed it for up to 12 steps, towards 0.12 eV/Å. Atoms tagged 0 stayed where the potentials put them, and those tagged 2 moved as one body. The undoped stacks' and crystalline oxides' values were calculated beforehand in our DFT code, with the same PAW files. A threshold shift is the vacuum step of a blank, which is the same stack with a layer of HfO₂, less this stack's. The learned potential is poor for open 4f shells, so it melted Y in place of Dy, and only the DFT relaxation tells the two apart. There Dy is trivalent, with its 4f electrons held in the core, so their levels are left out of the gap.", "check_against_measurements": "This method missed its check: for six elements, differences between mean shifts were 0.32 V off, where 0.25 was allowed and predicting no change gives 0.44. That supports a large change's direction, and not its size. The other quantities are unchecked. Measured with Dy alone, in other stacks: about −0.25 V from a 1 nm cap, of which an unknown share reached the interface (Van Elshocht et al., Journal of Vacuum Science and Technology B 27, 209, 2009). Measured with Ti alone, in other stacks: about +0.25 V for 1 nm of its oxide (Maeng et al., Applied Physics Letters 96, 082905, 2010).", "limits": "There is no silicon channel, gate metal or fixed charge, and the layer was put at the interface by hand. The potentials have no explicit long-range electrostatics. PET-MAD's energies favour large dipoles more than r²SCAN's do, so it probably exaggerates differences between layers. The slab's free faces can set its gap. The melt's height is fixed by an assumed volume for each oxide, which the added thickness mostly repeats.", "note": "This is one small glass. Its step scatters from glass to glass by 0.6 to 1.2 V, depending on the layer, so only the mean of many is a prediction. A state's shares are as our DFT code divides it among the atoms, and another division would give other shares.", "caution": "Some of these results are doubtful; see the notes after them.", "zero_of_the_shifts": "The blank only adds HfO₂ to HfO₂, which should shift nothing, yet its vacuum step lies 0.26 ± 0.05 V from that of the stack with no layer, for an unknown cause. So the zero of these shifts is unsure by about that much, and those from the blank were mostly more negative than the measured ones. This layer's mean shift is negative from the blank and positive from the stack with no layer, so the calculation doesn't show which way it moves a threshold.", "threshold_shift_of_all_cells_V": {"mean": -0.188, "standard_error": 0.069, "cells": 127, "mean_from_the_stack_with_no_layer": 0.077}, "r2SCAN": {"vacuum_step_hafnia_less_silica_eV": -1.97, "slab_gap_eV": 3.495, "highest_filled_state_shares": {"O": 0.96, "Si": 0.03, "Hf": 0.0, "Dy": 0.01, "Ti": 0.0}, "lowest_empty_state_shares": {"O": 0.19, "Si": 0.01, "Hf": 0.03, "Dy": 0.0, "Ti": 0.77}, "threshold_shift_V": 0.693, "largest_force_left_eV_per_angstrom": 0.095, "dopants": {"Dy": {"effective_coordination_number": 5.4, "oxygen_bond_angstrom": 2.271, "share_of_its_oxygens_on_Si": 0.58, "share_of_its_oxygens_on_Hf": 0.54}, "Ti": {"effective_coordination_number": 4.3, "oxygen_bond_angstrom": 1.848, "share_of_its_oxygens_on_Si": 0.5, "share_of_its_oxygens_on_Hf": 0.38}}, "Si_O_Si_bridges": 38, "oxygens_on_one_Si": 20, "O_O_bonds": 0}, "structure_from_the_learned_potentials": {"cell_angstrom": [10.5, 10.5, 29.0], "elements": "O O O O O O Si O Si Si Si O O O O O Si Si Si O O O O O O Si Si Si O O O Si O O O O Si O O O O Si O O O O Si Si O O Si Si O O Si O O O O O Si Si Si Si O O O Si O O O Si O O Hf O O Hf Hf Hf O O O Hf O O O O Hf O O O Hf O O Hf O O O O Hf O Hf O O Hf O O O O O O Hf Hf Hf O Hf Hf O O O Hf Hf O Hf O O O Hf O Hf O O O O O O O O Hf Hf O O Hf Dy O Dy O O Dy O O O O O O Dy Dy Dy O O Ti O Ti O", "tags": "010001100100101110101101100111011110100001101111011100001100000110101010222211121121122122122121222111221222211122111111122211121211212121222211111111111111111111111", "positions_angstrom": [[2.609, 7.785, 8.13], [5.742, 7.049, 13.957], [5.663, 5.964, 8.346], [4.306, 8.141, 6.181], [8.296, 1.01, 6.018], [7.488, 8.51, 11.62], [7.155, 3.166, 14.558], [8.242, 5.737, 7.341], [5.286, 4.387, 8.28], [0.621, 7.256, 11.878], [10.488, 8.053, 6.295], [6.395, 3.799, 7.271], [5.712, 2.562, 14.37], [2.153, 3.563, 5.561], [5.017, 3.77, 9.783], [9.903, 0.429, 10.66], [3.63, 5.93, 16.977], [8.825, 5.439, 5.855], [1.286, 8.11, 8.981], [3.838, 4.085, 7.618], [4.127, 1.46, 9.323], [2.137, 5.715, 17.686], [0.274, 1.742, 5.851], [8.416, 2.789, 13.628], [1.89, 9.396, 15.618], [6.728, 1.001, 6.348], [0.624, 3.317, 6.095], [3.642, 2.855, 10.063], [7.757, 6.83, 9.627], [10.161, 3.52, 10.162], [6.477, 1.127, 7.976], [5.382, 0.498, 8.996], [0.535, 8.727, 12.685], [6.241, 0.136, 10.33], [7.323, 7.05, 16.722], [6.797, 8.0, 7.365], [0.912, 3.269, 9.195], [1.538, 8.068, 5.777], [9.853, 0.628, 8.046], [2.889, 5.972, 6.106], [6.051, 10.086, 5.924], [2.241, 2.289, 12.85], [1.317, 1.687, 9.239], [4.785, 4.361, 5.201], [2.38, 3.826, 9.676], [1.278, 7.315, 10.392], [6.894, 2.196, 17.383], [0.302, 0.441, 9.349], [9.567, 6.902, 5.557], [1.242, 6.183, 12.868], [6.734, 9.998, 11.71], [7.992, 7.01, 11.182], [9.976, 4.324, 5.526], [4.895, 9.647, 8.246], [7.15, 6.618, 8.158], [6.222, 2.207, 5.364], [2.62, 0.859, 13.606], [1.288, 9.672, 9.307], [7.487, 4.775, 5.092], [0.604, 3.731, 7.65], [3.409, 4.463, 6.084], [5.507, 8.925, 6.927], [6.265, 3.812, 5.65], [7.084, 6.179, 13.738], [3.229, 2.374, 11.566], [0.049, 7.833, 7.947], [7.782, 2.596, 16.041], [2.859, 7.511, 6.546], [9.534, 7.007, 11.589], [9.984, 9.557, 5.946], [2.677, 3.475, 13.852], [9.77, 0.587, 6.439], [8.943, 3.651, 21.894], [1.95, 8.902, 21.901], [7.193, 10.315, 22.379], [3.693, 1.256, 23.908], [7.553, 5.226, 20.266], [1.795, 9.11, 19.847], [10.377, 9.48, 16.469], [5.445, 2.402, 23.482], [1.548, 2.467, 16.17], [5.268, 2.106, 19.688], [3.698, 8.947, 23.859], [3.576, 9.414, 16.877], [1.618, 9.883, 18.002], [1.946, 6.18, 22.091], [7.196, 6.506, 23.903], [8.391, 9.436, 15.73], [7.194, 5.065, 22.378], [1.945, 3.652, 21.897], [2.635, 3.137, 18.742], [5.448, 3.649, 21.895], [3.694, 10.314, 22.382], [9.081, 9.256, 18.209], [8.944, 8.9, 21.897], [4.441, 3.685, 19.011], [0.196, 6.506, 23.906], [5.443, 0.928, 22.094], [7.195, 1.257, 23.904], [10.154, 4.548, 15.412], [9.015, 6.089, 16.141], [4.947, 9.619, 15.453], [8.944, 2.403, 23.479], [3.696, 3.697, 23.853], [3.604, 4.812, 15.822], [1.947, 7.651, 23.483], [1.945, 0.929, 22.093], [0.194, 1.257, 23.906], [3.697, 6.504, 23.904], [3.592, 10.21, 20.224], [0.1, 5.063, 20.293], [3.717, 5.179, 20.286], [0.195, 10.316, 22.382], [3.695, 5.065, 22.377], [8.916, 6.876, 19.806], [3.507, 0.943, 17.233], [5.462, 0.228, 19.517], [1.6, 1.628, 17.902], [5.204, 9.024, 18.246], [6.679, 0.589, 17.639], [7.275, 7.797, 19.333], [5.446, 7.652, 23.479], [1.945, 2.402, 23.481], [0.194, 8.948, 23.857], [9.133, 0.6, 19.178], [0.453, 7.502, 19.713], [7.338, 0.044, 20.202], [8.945, 0.926, 22.091], [1.861, 5.914, 19.594], [5.443, 8.9, 21.894], [7.23, 8.86, 17.328], [10.386, 7.451, 16.197], [5.446, 6.177, 22.089], [3.075, 8.524, 13.459], [7.192, 8.948, 23.854], [0.142, 10.302, 20.256], [7.195, 3.699, 23.855], [3.067, 7.573, 19.536], [0.192, 3.699, 23.852], [0.195, 5.067, 22.379], [8.946, 7.652, 23.482], [8.946, 6.179, 22.091], [10.366, 2.313, 19.341], [9.08, 3.857, 19.647], [3.901, 2.583, 15.541], [0.608, 2.321, 12.869], [9.304, 2.189, 11.636], [5.518, 3.052, 17.268], [7.863, 0.331, 12.489], [5.238, 7.064, 19.742], [5.463, 9.678, 12.646], [7.23, 5.913, 12.12], [7.889, 2.537, 18.648], [7.134, 4.828, 14.668], [10.095, 0.944, 17.233], [4.818, 5.621, 18.066], [1.636, 5.204, 14.687], [8.927, 9.149, 13.545], [10.075, 2.264, 15.16], [9.139, 5.505, 18.245], [10.44, 10.466, 14.56], [1.74, 9.749, 13.835], [3.65, 7.421, 16.416], [4.796, 8.621, 13.932], [8.422, 6.972, 14.228]]}, "structure_after_r2SCAN": {"cell_angstrom": [10.5, 10.5, 29.0], "elements": "O O O O O O Si O Si Si Si O O O O O Si Si Si O O O O O O Si Si Si O O O Si O O O O Si O O O O Si O O O O Si Si O O Si Si O O Si O O O O O Si Si Si Si O O O Si O O O Si O O Hf O O Hf Hf Hf O O O Hf O O O O Hf O O O Hf O O Hf O O O O Hf O Hf O O Hf O O O O O O Hf Hf Hf O Hf Hf O O O Hf Hf O Hf O O O Hf O Hf O O O O O O O O Hf Hf O O Hf Dy O Dy O O Dy O O O O O O Dy Dy Dy O O Ti O Ti O", "tags": "010001100100101110101101100111011110100001101111011100001100000110101010222211121121122122122121222111221222211122111111122211121211212121222211111111111111111111111", "positions_angstrom": [[2.609, 7.785, 8.13], [5.804, 7.235, 14.005], [5.663, 5.964, 8.346], [4.306, 8.141, 6.181], [8.296, 1.01, 6.018], [7.556, 8.742, 11.508], [7.339, 3.501, 14.468], [8.242, 5.737, 7.341], [5.286, 4.387, 8.28], [0.678, 7.444, 11.879], [10.488, 8.053, 6.295], [6.395, 3.799, 7.271], [5.901, 2.921, 14.223], [2.153, 3.563, 5.561], [5.055, 3.764, 9.774], [9.948, 0.5, 10.699], [3.86, 6.4, 16.772], [8.825, 5.439, 5.855], [1.292, 8.155, 8.964], [3.838, 4.085, 7.618], [4.069, 1.506, 9.188], [2.365, 6.265, 17.509], [0.274, 1.742, 5.851], [8.58, 3.11, 13.53], [2.042, 9.717, 15.596], [6.728, 1.001, 6.348], [0.624, 3.317, 6.095], [3.656, 2.884, 9.996], [7.786, 6.896, 9.608], [10.19, 3.673, 10.138], [6.477, 1.127, 7.976], [5.337, 0.531, 8.962], [0.664, 8.928, 12.657], [6.115, 0.272, 10.36], [7.483, 7.49, 16.688], [6.797, 8.0, 7.365], [0.933, 3.342, 9.192], [1.538, 8.068, 5.777], [9.853, 0.628, 8.046], [2.889, 5.972, 6.106], [6.051, 10.086, 5.924], [2.367, 2.494, 12.811], [1.29, 1.753, 9.271], [4.785, 4.361, 5.201], [2.403, 3.883, 9.666], [1.339, 7.412, 10.399], [7.088, 2.644, 17.308], [0.302, 0.485, 9.352], [9.567, 6.902, 5.557], [1.249, 6.367, 12.89], [6.748, 10.183, 11.699], [8.047, 7.229, 11.133], [9.976, 4.324, 5.526], [4.895, 9.647, 8.246], [7.15, 6.618, 8.158], [6.222, 2.207, 5.364], [2.741, 1.11, 13.64], [1.292, 9.724, 9.263], [7.487, 4.775, 5.092], [0.604, 3.731, 7.65], [3.409, 4.463, 6.084], [5.507, 8.925, 6.927], [6.265, 3.812, 5.65], [7.186, 6.48, 13.711], [3.297, 2.388, 11.496], [0.049, 7.833, 7.947], [7.959, 2.916, 15.936], [2.859, 7.511, 6.546], [9.585, 7.27, 11.563], [9.984, 9.557, 5.946], [2.893, 3.744, 13.684], [9.77, 0.587, 6.439], [9.192, 4.193, 21.767], [2.2, 9.444, 21.774], [7.443, 10.858, 22.252], [3.943, 1.798, 23.781], [7.793, 5.759, 20.148], [2.025, 9.629, 19.729], [10.542, 9.86, 16.366], [5.694, 2.945, 23.355], [1.684, 3.026, 16.001], [5.445, 2.573, 19.534], [3.948, 9.49, 23.732], [3.776, 9.875, 16.798], [1.839, 10.412, 17.912], [2.196, 6.722, 21.964], [7.446, 7.049, 23.776], [8.545, 9.855, 15.623], [7.444, 5.608, 22.251], [2.195, 4.195, 21.77], [2.859, 3.638, 18.531], [5.698, 4.191, 21.768], [3.944, 10.857, 22.256], [9.276, 9.718, 18.114], [9.194, 9.442, 21.77], [4.649, 4.178, 18.867], [0.446, 7.049, 23.779], [5.693, 1.471, 21.967], [7.445, 1.8, 23.777], [10.216, 4.885, 15.378], [9.141, 6.477, 16.042], [5.195, 10.032, 15.44], [9.194, 2.946, 23.352], [3.946, 4.24, 23.726], [3.787, 5.227, 15.675], [2.197, 8.194, 23.356], [2.195, 1.472, 21.966], [0.444, 1.8, 23.779], [3.946, 7.047, 23.777], [3.811, 10.733, 20.115], [0.353, 5.57, 20.16], [3.945, 5.694, 20.143], [0.445, 10.859, 22.255], [3.945, 5.608, 22.25], [9.141, 7.411, 19.679], [3.658, 1.417, 16.997], [5.707, 0.696, 19.459], [1.787, 2.14, 17.714], [5.384, 9.496, 18.183], [6.87, 1.05, 17.596], [7.483, 8.326, 19.266], [5.696, 8.194, 23.352], [2.195, 2.945, 23.354], [0.444, 9.49, 23.73], [9.368, 1.085, 19.047], [0.687, 8.012, 19.58], [7.604, 0.586, 20.112], [9.195, 1.469, 21.964], [2.092, 6.438, 19.423], [5.693, 9.443, 21.768], [7.398, 9.32, 17.21], [10.492, 7.856, 16.084], [5.696, 6.72, 21.962], [3.197, 8.746, 13.475], [7.442, 9.491, 23.727], [0.373, 10.827, 20.136], [7.445, 4.242, 23.728], [3.293, 8.098, 19.354], [0.442, 4.242, 23.726], [0.444, 5.61, 22.252], [9.195, 8.194, 23.355], [9.196, 6.721, 21.965], [10.592, 2.823, 19.16], [9.318, 4.379, 19.514], [4.134, 3.008, 15.404], [0.734, 2.578, 12.849], [9.408, 2.351, 11.603], [5.733, 3.52, 17.141], [7.878, 0.575, 12.42], [5.461, 7.534, 19.578], [5.589, 9.789, 12.742], [7.294, 6.165, 12.114], [8.1, 3.043, 18.538], [7.341, 5.151, 14.662], [10.303, 1.38, 17.09], [5.023, 6.097, 17.893], [1.744, 5.342, 14.648], [9.068, 9.461, 13.425], [10.193, 2.574, 15.063], [9.356, 6.003, 18.143], [10.595, 10.764, 14.452], [1.887, 9.98, 13.789], [3.963, 7.884, 16.18], [4.889, 8.815, 14.071], [8.486, 7.354, 14.162]]}, "notes_on_the_results": {"known_limit": "Where our DFT code holds a lanthanide's 4f shell in the core, it uses pslibrary's PAW files with an added f projector. That projector was set by agreement with VASP, so a repeat in VASP isn't wholly independent. "}, "run_times": ["melt and quench of 2 cells with the learned potential PET-MAD, 64 runs (165 atoms): 1,990 to 5,839 s each on 4 vCPUs (AMD EPYC, Intel Xeon).", "r²SCAN relaxation in our DFT code, 128 runs (165 atoms): 114 to 1,464 s each on 16 vCPUs (AMD EPYC, Intel Xeon).", "HSE06 single point in our DFT code, 4 runs (165 atoms): 517 to 882 s each on 16 vCPUs (AMD EPYC)."]}